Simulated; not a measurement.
{"series": "Capture at the (+1/0) level of defects on a site of Ca in fluorite CaF₂", "what_changes": "the atom that is put in", "about": "These values are gathered from the members' own records, and the series may have further members that aren't given here. A pair of members is compared in the methods that have both. The methods disagree on it if two put it in opposite orders, each by more than any stated margin, and it's otherwise too close to tell if one is within that margin. Signs are counted likewise. A percentage is null where the mean size is within the margin. Agreement between methods doesn't show that they're right.", "quantities": [{"quantity": "the level above the valence band, in eV", "methods_and_checks": ["DFT, in supercells of 120 to 224 sites, with the screened hybrid HSE06, r²SCAN with 1/ε∞ of exact exchange (DD-r²SCAN), the middle-range hybrid HISS and plain r²SCAN. Each has its own band edges and its own curves, along the line between the two charges' minima. A small v is a vacancy. HSE06's levels passed their lab check, missing 55 measured ones, mostly in Si, Ge and GaN, by 0.13 eV on average (10% of the gap), while HISS's and r²SCAN's failed it. HSE06's differences within a host missed by 0.14 eV, nearly their own mean size, its only three in oxides were about 0.4 eV too shallow, and no gate oxide or silicon nitride was checked."], "members": [{"member": "v_Ca", "note": "Its own record has further notes.", "HSE06": 1.13, "HISS": 1.66, "r²SCAN": 0.15}, {"member": "Na_Ca", "note": "Its own record has further notes. It's outside the gap in r²SCAN.", "HSE06": 0.69, "DD-r²SCAN": 2.7, "HISS": 1.2, "r²SCAN": -0.25}, {"member": "Y_Ca", "note": "0 is never the stable charge.", "HSE06": 8.88, "DD-r²SCAN": 11.31, "HISS": 9.89, "r²SCAN": 7.65}, {"member": "La_Ca", "HSE06": 8.61, "DD-r²SCAN": 10.95, "HISS": 9.55, "r²SCAN": 7.37}], "agreement": {"margin": 0.03, "all methods": {"on_each_member's_sign": {"agree": 3, "disagree": 1}, "on_each_pair's_order": {"agree": 6, "disagree": 0}}, "HISS against HSE06": {"on_each_member's_sign": {"agree": 4, "disagree": 0}, "on_each_pair's_order": {"agree": 6, "disagree": 0}, "mean_difference": 0.748, "mean_absolute_difference_as_percent_of_the_mean_size": 15.5, "mean_absolute_difference_in_changes_between_members_as_percent_of_their_mean_size": 6.0}, "r²SCAN against HSE06": {"on_each_member's_sign": {"agree": 3, "disagree": 1}, "on_each_pair's_order": {"agree": 6, "disagree": 0}, "mean_difference": -1.1, "mean_absolute_difference_as_percent_of_the_mean_size": 22.7, "mean_absolute_difference_in_changes_between_members_as_percent_of_their_mean_size": 3.6}, "DD-r²SCAN against HSE06": {"on_each_member's_sign": {"agree": 3, "disagree": 0}, "on_each_pair's_order": {"agree": 3, "disagree": 0}, "mean_difference": 2.26, "mean_absolute_difference_as_percent_of_the_mean_size": 37.3, "mean_absolute_difference_in_changes_between_members_as_percent_of_their_mean_size": 5.1}}}, {"quantity": "the mean of the two charges' relaxation energies, in eV", "methods_and_checks": ["DFT, in supercells of 120 to 224 sites, with the screened hybrid HSE06, r²SCAN with 1/ε∞ of exact exchange (DD-r²SCAN), the middle-range hybrid HISS and plain r²SCAN. Each has its own band edges and its own curves, along the line between the two charges' minima. A small v is a vacancy. These missed their lab check: 20 in HSE06, mostly in GaN, were too large by 0.17 eV on average (53% of their mean), as an offset and not a factor, though changes within a host were good to 28%."], "members": [{"member": "v_Ca", "note": "Its own record has further notes. HSE06's, HISS's and r²SCAN's rest on an extended curve.", "HSE06": 2.67, "HISS": 3.08}, {"member": "Na_Ca", "note": "Its own record has further notes. HSE06's, HISS's and r²SCAN's rest on an extended curve.", "DD-r²SCAN": 3.19}, {"member": "Y_Ca", "note": "0 is never the stable charge. HSE06's, DD-r²SCAN's, HISS's and r²SCAN's rest on an extended curve.", "HSE06": 1.67, "DD-r²SCAN": 1.79, "HISS": 1.75, "r²SCAN": 1.52}, {"member": "La_Ca", "note": "HSE06's, HISS's and r²SCAN's rest on an extended curve.", "HSE06": 1.55, "DD-r²SCAN": 1.64, "HISS": 1.6, "r²SCAN": 1.53}]}, {"quantity": "the classical barrier to capturing an electron, in eV, where the level is in the gap and the curves give one under 2.5", "methods_and_checks": ["DFT, in supercells of 120 to 224 sites, with the screened hybrid HSE06, r²SCAN with 1/ε∞ of exact exchange (DD-r²SCAN), the middle-range hybrid HISS and plain r²SCAN. Each has its own band edges and its own curves, along the line between the two charges' minima. A small v is a vacancy. These missed their lab check: half of 16 in HSE06 were 0.12 to 2.3 eV where the measured activation energy is under 0.09, so a high one doesn't show that the real capture is slow."], "members": [{"member": "v_Ca", "note": "Its own record has further notes. HSE06's rests on an extended curve."}, {"member": "Na_Ca", "note": "Its own record has further notes. HSE06's is over 2.5."}, {"member": "Y_Ca", "note": "0 is never the stable charge. HSE06's, DD-r²SCAN's, HISS's and r²SCAN's rest on an extended curve.", "DD-r²SCAN": 0.01}, {"member": "La_Ca", "note": "HSE06's, DD-r²SCAN's, HISS's and r²SCAN's rest on an extended curve.", "HSE06": 0.07, "DD-r²SCAN": 0.01, "HISS": 0.04}]}, {"quantity": "the classical barrier to capturing a hole, in eV, where the level is in the gap and the curves give one under 2.5", "methods_and_checks": ["DFT, in supercells of 120 to 224 sites, with the screened hybrid HSE06, r²SCAN with 1/ε∞ of exact exchange (DD-r²SCAN), the middle-range hybrid HISS and plain r²SCAN. Each has its own band edges and its own curves, along the line between the two charges' minima. A small v is a vacancy. These missed their lab check: half of 16 in HSE06 were 0.12 to 2.3 eV where the measured activation energy is under 0.09, so a high one doesn't show that the real capture is slow."], "members": [{"member": "v_Ca", "note": "Its own record has further notes. HSE06's and HISS's rest on an extended curve.", "HISS": 0.07}, {"member": "Na_Ca", "note": "Its own record has further notes. HSE06's, DD-r²SCAN's and HISS's rest on an extended curve.", "DD-r²SCAN": 0.0}, {"member": "Y_Ca", "note": "0 is never the stable charge. HSE06's is over 2.5."}, {"member": "La_Ca", "note": "HSE06's is over 2.5."}]}]}